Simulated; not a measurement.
{"film": "amorphous In₂O₃", "defect": "one added H", "method": "Plane-wave PAW DFT in VASP 6.6.1, with the potentials In_d, Ga_d_GW, Zn, O and H, at 450 eV, in a periodic amorphous cell of about 72 metal atoms, made self-consistent at the one k-point (¼, ¼, ¼). Each run begins with a rough one in PBEsol, which in a charged cell gives a BRMIX warning, as it starts from neutral atoms. Every run is a single point at a structure that r²SCAN relaxed in our DFT code, in a cell that a learned potential had quenched. A defect's structure is a minimum from a search about one site. It needn't be the lowest there, nor its charge the stable one. The cell has one defect for about 100 O, and a uniform background cancels any charge. Its O are matched to the perfect film's by the least movement, which also names any vacant site, and a distance from the defect is from the nearest of that site and its H. r²SCAN and LAK are meta-GGAs, and HSE06 is a screened hybrid. A quadrupole coupling, as NMR sees it, is C_Q = eQV_zz/h, where V_zz is the largest principal value in size of the electric field gradient at the nucleus, with the atoms at rest and no spin. η is that tensor's asymmetry, from 0 to 1, and near 1 the sign of C_Q means little. Q is 2.85783 for ²H, −25.58 for ¹⁷O, 772 for ¹¹⁵In, 107 for ⁷¹Ga and 122 for ⁶⁷Zn, in mb (Pyykkö, Mol. Phys. 116, 1328, 2018), the last good to 8%. The cores are frozen, so their polarisation is left out. The atoms described are any H, any hydroxyl's O, the nearest metal to any H on metal and, where electrons are trapped, the nearby metal or pair of metals whose spheres gain most s electrons in r²SCAN. Beside an H, those must also match the metals that hold the electrons in our DFT code. If that leaves no O or no metal, the most changed one is added, which is that within 4 Å whose 1s level the defect moves most, up or down. In, Ga and Zn count as bonded to O within 2.65, 2.35 and 2.5 Å, and to H within 2.45, 2.2 and 2.25, and H to O within 1.3.", "film's_making": "The film is modelled by 7 cubic, periodic and stoichiometric cells of 180 atoms, with no surface and no hydrogen of their own. A learned potential cooled each from a melt, at 30 K/ps from 1,900 to 700 K, at no pressure. Most compositions were cooled more slowly, but those like this one then tend to crystallise. 5 more of this film's cells were dropped for beginning to crystallise. r²SCAN relaxed the cells to zero pressure, though a cube keeps a shear stress of about 1 GPa, and aged them: it put a vacancy (neutral, and +2) or a proton at each O, or a hydride beside each metal atom, relaxed, undid that and relaxed again, and kept any form that was over 0.04 eV lower with no O–O or metal–metal bond. A wider search can still find lower ones. A sputtered or ALD film isn't made so, and its structure may differ.", "known_errors": "Against PySCF's r²SCAN with all electrons in 11 small molecules, the gradients at In, Ga and Zn were on average 10 to 12% too small with the usual potentials, and 2 to 4% with semicore ones, which free the next s and p shells. With either they were about 4% too small at O, and 3% too large at H. In four cells of amorphous InGaZnO₄, semicore potentials raised In's by 10%, Ga's by 9% and Zn's by 4%. No value here is corrected for that. In five defects' cells with the usual potentials, a cutoff of 600 eV or four k-points moved an element's in r²SCAN by under 1% on average. No larger cell was tried, and no second code has repeated a film.", "lab_check": "Against seven measured couplings of Zn, Ga and O in crystalline oxides and hydroxides, r²SCAN's median miss was 20%, which misses our bar of 15%, LAK's 20% and HSE06's 18%. r²SCAN's were 20 to 26% too small at three Ga, 43% at the one Zn, and up to 17% too large at three O. With semicore potentials, which we tried afterwards, its median miss was 18%. We found none at In or H, or in a film.", "series": "Quadrupole couplings: added H atoms in amorphous In₂O₃", "cell": {"name": "cell 1, site 163", "atoms_with_no_defect": "In72 O108", "side_Å": 13.46, "film's_density_g/cm³": 6.77}, "charge": "+1", "hydrogen_is": "a hydroxyl", "atoms_within_4_Å_of_the_defect_or_described_below,_by_their_numbers_in_this_cell,_xyz_in_Å": "H 180: 0.00 0.00 0.00; O 114: 0.24 0.83 0.48; O 144: 0.10 -1.79 -0.98; In 11: 1.58 -0.16 1.97; In 32: 0.01 2.32 -1.09; O 142: 0.20 -1.79 1.87; In 44: -1.28 -2.60 0.54; O 165: 1.03 1.33 -2.59; In 34: -0.95 2.07 2.10; O 156: -1.67 1.46 -2.22; O 164: 2.87 -1.20 0.82; In 48: 1.82 -2.76 -0.26; O 163: 0.11 0.59 3.31; In 31: -0.43 -1.49 -3.07; O 138: -2.99 -1.72 -0.40; O 117: -1.73 3.04 0.37; O 176: -2.42 0.62 2.62; In 61: -3.32 0.04 -1.89; In 54: -1.12 -1.15 3.53; In 9: -3.62 -0.58 1.37; O 172: -3.80 0.98 -0.08", "about_this_form": ["This form is a minimum in r²SCAN, but not in HSE06. Relaxing it in HSE06 in our DFT code led to another structure, with a move of 0.6 Å. All values here, HSE06's included, are at r²SCAN's structure."], "nuclei": [{"nucleus": "²H of atom 180", "is": "a hydroxyl's H", "neighbours_(and_how_many_O_each_metal_has)": "nearest O at 0.984 and 2.04 Å; its O has In at 2.18 Å (6 O), In at 2.23 Å (5 O), In at 2.36 Å (6 O)", "C_Q_MHz": {"r²SCAN": 0.244, "LAK": 0.243, "HSE06": 0.245}, "η": {"r²SCAN": 0.08, "LAK": 0.09, "HSE06": 0.08}}, {"nucleus": "¹⁷O of atom 114", "is": "a hydroxyl's O", "neighbours_(and_how_many_O_each_metal_has)": "In at 2.18 Å (6 O), In at 2.23 Å (5 O), In at 2.36 Å (6 O); H at 0.984 Å", "from_the_defect_Å": 0.98, "in_the_perfect_film": "In at 2.05 Å (6 O), In at 2.07 Å (5 O), In at 2.11 Å (6 O)", "moved_from_there_Å": 0.33, "in_the_perfect_film_in_r²SCAN": {"C_Q_MHz": 4.31, "η": 0.81}, "C_Q_MHz": {"r²SCAN": -5.85, "LAK": -6.1, "HSE06": -5.84}, "η": {"r²SCAN": 0.75, "LAK": 0.64, "HSE06": 0.81}}, {"nucleus": "¹¹⁵In of atom 34", "is": "the most changed metal within 4 Å", "neighbours": "O at 2.12, 2.13, 2.17, 2.19, 2.20 and 2.36 Å; nearest metal In at 3.22 Å", "from_the_defect_Å": 3.09, "in_the_perfect_film": "O at 2.11, 2.13, 2.16, 2.20, 2.21 and 2.27 Å; nearest metal In at 3.23 Å", "moved_from_there_Å": 0.04, "in_the_perfect_film_in_r²SCAN": {"C_Q_MHz": -69, "η": 0.47}, "C_Q_MHz": {"r²SCAN": 176, "LAK": 176, "HSE06": 182}, "η": {"r²SCAN": 0.3, "LAK": 0.28, "HSE06": 0.31}}], "other_atoms_within_4_Å": {"columns": "the atom (and its neighbours), its distance from the defect in Å, C_Q in MHz in the perfect film in r²SCAN, the same here in r²SCAN, LAK and HSE06, and η here in r²SCAN", "rows": ["O 144 (In3) 2.04 5.93 4.75 4.49 4.98 0.94", "In 11 (5 O) 2.53 198 336 332 353 0.79", "In 32 (6 O) 2.57 -182 -205 -204 -220 0.10", "O 142 (In4) 2.60 -2.12 -2.42 -2.33 -2.51 0.68", "In 44 (6 O) 2.95 -156 -141 -140 -149 0.33", "O 165 (In3) 3.09 -2.29 -2.05 -1.85 -2.22 0.63", "O 156 (In4) 3.14 1.75 1.71 -1.67 1.86 0.97", "O 164 (In3) 3.22 5.19 5.20 4.69 5.51 0.74", "In 48 (5 O) 3.32 -149 -122 -123 -130 0.59", "O 163 (In4) 3.37 -2.83 1.48 1.43 1.49 0.85", "In 31 (5 O) 3.44 170 163 160 169 0.31", "O 138 (In4) 3.47 3.47 3.51 3.27 3.74 0.31", "O 117 (In4) 3.52 4.03 4.08 3.86 4.27 0.33", "O 176 (In4) 3.62 -2.78 -1.84 -1.69 -1.97 0.48", "In 61 (6 O) 3.82 -195 -184 -183 -192 0.71", "In 54 (6 O) 3.88 139 -111 -110 -115 0.38", "In 9 (5 O) 3.92 200 194 193 204 0.90", "O 172 (In4) 3.92 2.02 2.19 1.99 2.32 0.19"]}, "run_times": ["r²SCAN ground state, with core levels and field gradients, in VASP, 2 runs (180 to 181 atoms): 620 to 752 s each on 16 vCPUs (AMD EPYC, Intel Xeon).", "LAK ground state, with core levels and field gradients, in VASP (181 atoms): 889 s on 16 vCPUs (AMD EPYC).", "HSE06 ground state, with core levels and field gradients, in VASP (181 atoms): 3,074 s on 16 vCPUs (AMD EPYC)."]}